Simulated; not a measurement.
{"formula": "C13H13F2NO5", "space_group": "P-1", "property": "relaxed structure and formation energy", "method": {"name": "r²SCAN+rVV10", "program": "dft", "known_error": "On molecular and organic crystals with hydrogen in our tests, none with a Hubbard U, it put 14 formation energies 0.1 eV per atom below their measured enthalpies, and made volumes 5% too small, on average. Its competing phases and elements may have used any of our builds. Put on one zero, their energies agreed within 0.13 meV per atom in nine of ten, but about one magnetic run in fifty ended in another state."}, "notes": ["The hull is built from a list of measured and predicted phases of these elements, in the same method. Most of those were relaxed by a learned potential and then loosely by DFT, which in a few left the potential's cell as it was.", "The formation energy leaves out zero-point energy, which matters with so much hydrogen.", "The cohesive energy is relative to free atoms, and not to free molecules.", "An organic compound can lie far above the hull and still keep, since its bonds change only over high barriers.", "The groups are judged by their atoms' distances, and leave out bonds to metals.", "A label such as C1 counts that element's sites, in the structure's order.", "The formation energy is relative to graphite, H₂ molecules, O₂ molecules, N₂ molecules and F₂ molecules.", "Our list of phases has no other structure of this formula, so none was compared.", "In a crystal of molecules, the gap in r²SCAN+rVV10 was typically 35 to 45% narrower than by G₀W₀ in our tests."], "values": {"formation_energy_eV_per_atom": -0.381, "energy_above_hull_meV_per_atom": 336, "cohesive_energy_eV_per_atom": 4.83, "band_gap_eV": 2.44, "gap_is_direct": false, "least_direct_gap_eV": 2.54, "density_g_per_cm3": 1.66, "volume_Å3_per_atom": 8.86, "magnetic_order": "none", "covalent_groups_of_non_metals_per_formula_unit": {"C13H13F2NO5": 1}, "dimensions_of_bonding": 0, "is_polar": false, "nearest_neighbours_Å": {"C–H": 1.08, "C–O": 1.21, "O–N": 1.23, "C–F": 1.36, "C–C": 1.37}, "neighbours": {"C1": "2 C at 1.39 and 1.40 Å and 1 N at 1.44 Å", "C2 and C9": "2 H at 1.09 Å (107 to 108° apart) and 2 C at 1.50 to 1.54 Å (C–C–C 103 to 114°)", "C3": "1 H at 1.09 Å, 1 O at 1.47 Å and 2 C at 1.52 and 1.54 Å", "C4": "3 C (1 at 1.37, 1 at 1.40 and 1 at 1.50 Å)", "C5": "2 O at 1.21 and 1.32 Å (127° apart) and 1 C at 1.55 Å", "C6": "1 O at 1.35 Å and 2 C at 1.39 and 1.40 Å", "C7, C11 and C12": "1 H at 1.08 Å and 2 C at 1.37 to 1.40 Å (C–C–C 117 to 120°)", "C8": "2 F at 1.36 and 1.37 Å (106° apart) and 2 C at 1.51 and 1.55 Å", "C10": "2 H at 1.09 Å (108° apart), 1 O at 1.46 Å and 1 C at 1.50 Å (O–C–C 107°)", "C13": "3 H at 1.09 Å and 1 C at 1.50 Å", "H1, H2, H3, H4, H5, H6, H7, H8, H9, H10, H11, H12 and H13": "1 C at 1.08 to 1.09 Å", "O1 and O5": "1 N at 1.23 Å", "O2 and O3": "2 C at 1.32 to 1.47 Å (108 to 117° apart)", "O4": "1 C at 1.21 Å", "N": "2 O at 1.23 Å (123° apart) and 1 C at 1.44 Å", "F1 and F2": "1 C at 1.36 to 1.37 Å"}, "lowest_mixture_of_other_formulas": [{"formula": "C", "share_of_atoms": 0.368}, {"formula": "H2O", "space_group": "R-3", "share_of_atoms": 0.221, "formation_energy_eV_per_atom": -1.067, "structure_is_from": "the Materials Project"}, {"formula": "(H3O)F", "space_group": "Pnma", "share_of_atoms": 0.147, "formation_energy_eV_per_atom": -1.363, "structure_is_from": "the Materials Project"}, {"formula": "NH4HCO3", "space_group": "Pccn", "share_of_atoms": 0.147, "formation_energy_eV_per_atom": -0.965, "structure_is_from": "the Materials Project"}, {"formula": "NH4HF2", "space_group": "Pmna", "share_of_atoms": 0.118, "formation_energy_eV_per_atom": -1.183, "structure_is_from": "the Materials Project"}], "energy_above_that_mixture_meV_per_atom": 336}, "structure": {"cell": {"a": 5.385, "b": 9.427, "c": 12.201, "alpha": 81.59, "beta": 81.2, "gamma": 83.25}, "sites": [["C", "2i", 0.0008, 0.4046, 0.3891], ["C", "2i", 0.0531, 0.0559, 0.7948], ["C", "2i", 0.0297, 0.9671, 0.3142], ["C", "2i", 0.1, 0.7686, 0.4533], ["C", "2i", 0.1154, 0.7848, 0.8606], ["C", "2i", 0.1425, 0.1623, 0.5241], ["C", "2i", 0.1744, 0.6463, 0.5211], ["C", "2i", 0.224, 0.9323, 0.8444], ["C", "2i", 0.2373, 0.8517, 0.353], ["C", "2i", 0.2401, 0.3368, 0.0514], ["C", "2i", 0.2442, 0.3367, 0.3674], ["C", "2i", 0.318, 0.2125, 0.4354], ["C", "2i", 0.3979, 0.3364, 0.9386], ["H", "2i", 0.0851, 0.0757, 0.3099], ["H", "2i", 0.1147, 0.9321, 0.1432], ["H", "2i", 0.1051, 0.4319, 0.0575], ["H", "2i", 0.1472, 0.1548, 0.7838], ["H", "2i", 0.3159, 0.784, 0.2883], ["H", "2i", 0.2793, 0.3485, 0.8723], ["H", "2i", 0.361, 0.5908, 0.5059], ["H", "2i", 0.3535, 0.3267, 0.1195], ["H", "2i", 0.3755, 0.3815, 0.2985], ["H", "2i", 0.393, 0.9013, 0.375], ["H", "2i", 0.5048, 0.1569, 0.4198], ["H", "2i", 0.4774, 0.7632, 0.0649], ["H", "2i", 0.5142, 0.4264, 0.9222], ["O", "2i", 0.0821, 0.5792, 0.2388], ["O", "2i", 0.0995, 0.2097, 0.0712], ["O", "2i", 0.1874, 0.0429, 0.5964], ["O", "2i", 0.2154, 0.684, 0.8141], ["O", "2i", 0.287, 0.4059, 0.6616], ["N", "2i", 0.0724, 0.4665, 0.6824], ["F", "2i", 0.2714, 0.96, 0.9459], ["F", "2i", 0.4537, 0.9184, 0.78]], "relaxed_in": "r²SCAN+rVV10", "before_relaxation": {"source": "a measured one from the Crystallography Open Database", "space_group": "P-1", "cell": {"a": 5.505, "b": 9.661, "c": 12.497, "alpha": 81.35, "beta": 80.17, "gamma": 82.6}, "sites": [["C", "2i", 0.0018, 0.3995, 0.3909], ["C", "2i", 0.0365, 0.0551, 0.7919], ["C", "2i", 0.0356, 0.9633, 0.3157], ["C", "2i", 0.0996, 0.7666, 0.4533], ["C", "2i", 0.1034, 0.7884, 0.8596], ["C", "2i", 0.1395, 0.1653, 0.5252], ["C", "2i", 0.1719, 0.6482, 0.5208], ["C", "2i", 0.2036, 0.9319, 0.839], ["C", "2i", 0.2365, 0.8466, 0.3534], ["C", "2i", 0.2369, 0.3319, 0.0484], ["C", "2i", 0.2411, 0.3323, 0.3695], ["C", "2i", 0.3127, 0.2121, 0.4374], ["C", "2i", 0.4022, 0.3249, 0.9394], ["H", "2i", 0.0945, 0.056, 0.3102], ["H", "2i", 0.113, 0.931, 0.1555], ["H", "2i", 0.1193, 0.4158, 0.0451], ["H", "2i", 0.1205, 0.1395, 0.7818], ["H", "2i", 0.2985, 0.7863, 0.2971], ["H", "2i", 0.3021, 0.3269, 0.8832], ["H", "2i", 0.3307, 0.6016, 0.5082], ["H", "2i", 0.3352, 0.3348, 0.1053], ["H", "2i", 0.3521, 0.3677, 0.3101], ["H", "2i", 0.3743, 0.8872, 0.3715], ["H", "2i", 0.4708, 0.1648, 0.4246], ["H", "2i", 0.4879, 0.7608, 0.0573], ["H", "2i", 0.4975, 0.404, 0.9229], ["O", "2i", 0.0831, 0.5696, 0.2419], ["O", "2i", 0.1071, 0.2065, 0.0718], ["O", "2i", 0.1827, 0.0484, 0.5979], ["O", "2i", 0.2043, 0.6895, 0.8169], ["O", "2i", 0.2817, 0.415, 0.6617], ["N", "2i", 0.0702, 0.4743, 0.6812], ["F", "2i", 0.2513, 0.962, 0.9359], ["F", "2i", 0.4282, 0.9179, 0.774]]}}, "measured": ["Measured at 150 K: a = 5.505 Å, b = 9.661 Å, c = 12.497 Å, α = 81.35°, β = 80.17° and γ = 82.60° (Liao et al., Organic letters, 2017; COD 1545436). The relaxed volume is 6.4% smaller. In the measured cell, the relaxed fractional coordinates put every atom but H within 0.18 Å of its measured place, and every H within 0.27 Å. A measured place of H is often rough, above all where it was found with X-rays, which hardly see H and put it too near the atom that it is bonded to."], "notes_on_the_results": {"notes": ["DFT reaches this structure both by itself and after a learned potential has taken the relaxation's first steps. No distortion of lower symmetry was looked for, except any that an order of spins or orbitals brings, so the crystal may be unstable against one.", "Its volume ends 6% smaller than in the measured structure from which it began. The calculation leaves out thermal and zero-point expansion.", "The strongest bonds, judged by their lengths, form separate C₁₃H₁₃O₅NF₂ groups, and the shortest contact between those is H–H at 2.13 Å. Between atoms other than H it is O–F at 2.97 Å.", "No moments survive from a start with parallel spins.", "The band gap is indirect, from the zone-boundary point k = (0, 0.5, 0) to the zone-boundary point k = (0.5, 0, 0). The least direct gap lies at a point near k = (−0.38, 0.26, 0.04). Here k is in the reciprocal axes of the conventional cell."]}, "run_times": {"relaxation_and_ground_state": ["The learned potential PET-MAD, first guess at the structure, which DFT may not use (68 atoms): 50 s on 4 vCPUs (AMD EPYC).", "r²SCAN+rVV10 single point, 2 runs (68 atoms, 16 k-points, spin-polarised): 14 to 15 s each on 16 vCPUs (AMD EPYC).", "r²SCAN+rVV10 relaxation, 4 runs (68 atoms): from 23 s (16 k-points, 9 steps) to 38 s (12 k-points, 13 steps) on 16 vCPUs (AMD EPYC), summing to 2.2 min.", "r²SCAN+rVV10 single point with band energies, 3 runs (68 atoms, 16 k-points): from 13 s (bands at 15 k-points) to 28 s (bands at 81 k-points) on 16 vCPUs (AMD EPYC), summing to 59 s.", "Together these used 62 vCPU-minutes."]}}